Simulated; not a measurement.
{"formula": "Be(H2PO2)2", "space_group": "P4_12_12", "property": "point defect", "of": {"defect": "Al on Be's site"}, "method": {"name": "r²SCAN+rVV10 supercell at one k-point, searched from several starting structures in PBEsol, corrected for its size, and set against HSE06's band edges", "program": "VASP 6.6.1, with our DFT code for the band edges and the permittivity, and pydefect 0.10.1 for the correction"}, "notes": ["Charges from +1 to −1 were calculated, in a supercell of 176 atoms whose images lie 10.0 Å apart. There, at one mean-value k-point, away from Γ, VASP relaxed twelve defect structures with PBEsol, and then, with r²SCAN+rVV10, the best at each charge that the defect held. A relaxation stops, often at its first step in the second functional, once it is predicted to gain under 4 meV more in the first or 8 meV in the second, and that gain is counted. One that runs out of steps may have up to 50 meV left. The size correction (after Kumagai and Oba) uses a static permittivity of 3.9 to 4.2 by axis.", "The remaining notes are on the crystal's structure and ground state.", "The gap in r²SCAN+rVV10 is typically 20 to 30% too narrow, by our tests."], "caution": "Some of these results are doubtful; see the notes after them.", "structure": {"cell": {"a": 4.998, "c": 19.024}, "sites": [["Be", "4a", 0.01, 0.01, 0], ["H", "8b", 0.0075, 0.1623, 0.1851], ["H", "8b", 0.018, 0.4378, 0.3543], ["P", "8b", 0.0036, 0.4411, 0.1752], ["O", "8b", 0.0565, 0.2197, 0.9362], ["O", "8b", 0.0617, 0.7113, 0.9715]], "relaxed_in": "r²SCAN+rVV10", "starting_structure": "a measured one from the Crystallography Open Database"}, "values": {"host_band_gap_eV": 7.52, "stable_charges": [1, 0, -1], "transition_levels": [{"charges": "+1/0", "above_valence_band_eV": 5.63, "below_conduction_band_eV": 1.88}, {"charges": "0/-1", "above_valence_band_eV": 5.78, "below_conduction_band_eV": 1.74}], "formation_energy_with_fermi_level_at_valence_band_top_eV": {"+1": -2.2, "0": 3.43, "-1": 9.21}, "formation_energy_with_fermi_level_in_mid_gap_eV": 1.56, "growth_for_these_energies": {"chemical_potentials_from_elements_at_0_K_eV": {"Al": -4.65, "Be": -3.28}, "in_equilibrium_with": ["the phases into which the crystal would decompose, in its place", "solid PH₃ from our own calculations", "solid BeP₂O₆ from the Materials Project", "solid Be₃(PO₄)₂·2H₂O from the Materials Project", "solid P₁₅H (structure by analogy)", "solid Al(H₂PO₄)₃ (structure by analogy)"]}, "unpaired_electrons": {"+1": 0, "0": 1, "-1": 0}, "capture_of_a_carrier": {"charge_before": 0, "captures": "hole", "zero_phonon_line_eV": 5.63, "relaxation_energy_eV": 2.23, "mean_phonon_energy_meV": 113, "huang_rhys_factor": null, "classical_barrier_to_nonradiative_capture_eV": 1.3, "emission_peak_if_radiative_eV": 3.41, "emission_width_at_300_K_eV": 1.2}}, "ground_state": {"method": "r²SCAN+rVV10", "program": "our DFT code", "energy_above_hull_meV_per_atom": 32, "magnetic_order": "none"}, "notes_on_the_results": {"notes": ["Aligned by the mean electrostatic potential, HSE06's valence-band top lies 0.71 eV below r²SCAN+rVV10's, and its conduction-band bottom 0.39 eV above r²SCAN+rVV10's, whose gap is 6.42 eV with the supercell's settings. Unless it is said below, a deep level stays put while those edges move, so its depth changes by that edge's shift.", "At a charge of +1, it has 4 O at 1.73 Å, where Be had 4 O at 1.61 Å. At a charge of 0, with one unpaired electron and 84% of the atoms' spin on one P and two H, it has 4 O at 1.70 to 1.76 Å, where Be had 4 O at 1.61 Å. At a charge of −1, it has 4 O at 1.76 to 1.85 Å, where Be had 4 O at 1.61 Å, and lies 0.6 Å off the site, and one O atom has moved 1.1 Å away from the defect's site.", "By these energies the crystal can't form from H₂ and O₂ at 1000 K and 1 bar (−0.71 eV for H and −1.10 eV for O), so, of the growths that its competing phases allow, the one that needs the least of those gases is taken, whether or not it is the best. These energies put the crystal 32 meV per atom above its competing phases of other formulas, so it is taken as level with them, which narrows the chemical potentials' range or fixes them.", "At a charge of 0 the defect can capture a hole from the valence-band top, which frees 5.63 eV. The atoms then move, by 4.2 amu^½ Å in mass-weighted distance, and give 2.23 eV to phonons, so the emission peaks at 3.41 eV. Of that relaxation, 0.16 eV is the correction for the cell's size, mostly for the ions' polarisation beyond it. The motion and its forces are only those within the cell. By the forces that set off that motion, the phonons' mean energy is 113 meV, and so the Huang–Rhys factor is 20. That makes the band 1.18 eV wide at half its height in the cold, and 1.20 eV at 300 K. The two states' parabolas cross 1.3 eV up, which is the classical barrier to capture without light. Any error in HSE06's gap passes into these energies. Stiff modes rule the phonons' mean energy, and far softer ones the atoms' motion, so that Huang–Rhys factor can't be trusted. The hole is taken from its band's edge, though by this method it first traps itself in this crystal, by 1.41 eV, which would lower the zero-phonon line by as much. In our tests in GaN, this method's emission peaks were 0.15 to 0.9 eV too low.", "With the Fermi level less than 2.20 eV above the valence-band top its energy is below zero, so it would form until it had pushed the Fermi level back.", "The charge 0 is stable by only 0.07 eV, which is within this method's error, so it may not be stable at all. Only the nearest neighbours are listed, so longer bonds may be left out. HSE06 often makes so wide a gap too narrow, by a few tenths of an eV or, in the widest, by over 2 eV, so levels may lie further from one edge or both than is given, and one just inside the true gap may be missed. The edges' error also passes into the formation energies of charged states, and of those with a shallow or localised carrier.", "The remaining notes are on the crystal's structure and ground state.", "Its volume ends 6% smaller than in the measured structure from which it began. The calculation leaves out thermal and zero-point expansion."], "on_the_method": {"known_error": "Twenty donors' levels were 0.15 eV from measured ones on average, but the seven deeper than 0.1 eV were 0.4 off and the worst 1.4; formation energies were 0.5 eV off for Schottky and Frenkel pairs, nearly all in halides, and a like calculation of neutral oxygen vacancies was 0.8 eV off."}}, "run_times": {"this_property": ["Our DFT code, r²SCAN single point (44 atoms, 32 k-points): 18 s on 4 vCPUs (AMD EPYC).", "Our DFT code, r²SCAN single point (44 atoms, 98 k-points): 16 s on 16 vCPUs (AMD EPYC).", "Our DFT code, r²SCAN single point with band energies (44 atoms, 32 k-points, bands at 26 k-points): 21 s on 16 vCPUs (AMD EPYC).", "Our DFT code, r²SCAN single point with band energies (44 atoms, 32 k-points, bands at 3 k-points): 21 s on 4 vCPUs (AMD EPYC).", "Our DFT code, HSE06 single point (44 atoms, 16 k-points): 65 s on 16 vCPUs (Intel Xeon).", "Our DFT code, r²SCAN single point with band energies (44 atoms, 36 k-points, bands at 4 k-points): 23 s on 4 vCPUs (Intel Xeon).", "Our DFT code, r²SCAN DFPT Γ-point phonons, permittivity and Born charges with their ground state (44 atoms, 32 k-points, further k-points of its own for the field's response): 2.6 min on 16 vCPUs (Intel Xeon).", "pydefect, finite-size charge corrections, 13 runs: 2 to 4 s each on 4 vCPUs, summing to 28 s.", "Its runs, timed or not, include those on the perfect crystal, and any on an element, but not those behind its hull of competing phases."]}}